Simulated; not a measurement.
{"formula": "SrYPt2", "space_group": "Pmn2_1", "property": "relaxed structure and formation energy", "method": {"name": "r²SCAN", "program": "our DFT code", "known_error": "On alloys and other crystals with few anions or none in our tests, it missed measured formation enthalpies by 0.05 eV per atom and volumes by 1.5% on average. Its competing phases and elements may have used any of our builds. Put on one zero, their energies agreed within 0.13 meV per atom in nine of ten, but about one magnetic run in fifty ended in another state."}, "notes": ["A learned potential took the relaxation's first steps, and DFT finished it. No distortion of lower symmetry was looked for, except any that an order of spins or orbitals brings, so the crystal may be unstable against one.", "The values with spin–orbit coupling rest on a further run, with no atom moved. All the others leave it out. In our tests on six compounds, our DFT code and VASP differed by 0.01 eV per atom on average in the coupling's effect on the formation energy.", "The hull is built from a list of measured and predicted phases of these elements, in the same method. Most of those were relaxed by a learned potential and then loosely by DFT, which in a few left the potential's cell as it was.", "In our tests the cohesive energies of 22 transition metals missed by 0.4 eV per atom on average, and a compound carries its elements' errors in proportion.", "The states at the Fermi level are averaged over about 0.1 eV.", "A label such as Pt1 counts that element's sites, in the structure's order.", "The formation energy is relative to fcc Sr (ferromagnetic in r²SCAN, unlike the real metal; the moments lower that metal by about 8 meV per Sr atom), hcp Y (ferromagnetic in r²SCAN, unlike the real metal; the moments lower that metal by about 40 meV per Y atom) and fcc Pt."], "values": {"formation_energy_eV_per_atom": -1.12, "energy_above_hull_meV_per_atom": 7, "cohesive_energy_eV_per_atom": 5.44, "band_gap_eV": 0.0, "states_at_fermi_level_per_eV_per_atom": 0.37, "unenhanced_sommerfeld_coefficient_mJ_per_K2_per_mol_of_atoms": 0.88, "density_g_per_cm3": 9.71, "volume_Å3_per_atom": 24.22, "magnetic_order": "none", "formation_energy_with_spin_orbit_eV_per_atom": -1.067, "band_gap_with_spin_orbit_eV": 0.0, "states_at_fermi_level_with_spin_orbit_per_eV_per_atom": 0.39, "dimensions_of_bonding": 3, "is_polar": true, "nearest_neighbours_Å": {"Pt–Pt": 2.86, "Y–Pt": 2.9, "Sr–Pt": 3.13}, "neighbours": {"Sr": "7 Pt at 3.13 to 3.38 Å and 4 Sr at 3.78 Å", "Y": "7 Pt at 2.90 to 3.08 Å", "Pt1": "2 Pt at 2.86 Å, 3 Y (2 at 2.92 and 1 at 2.95 Å) and 4 Sr (1 at 3.13, 1 at 3.22 and 2 at 3.24 Å)", "Pt2": "2 Pt at 2.86 Å, 4 Y (2 at 2.90, 1 at 2.93 and 1 at 3.08 Å) and 3 Sr (2 at 3.18 and 1 at 3.38 Å)"}, "shortest_distances_of_other_pairs_Å": {"Y–Y": 3.78, "Sr–Y": 3.87}, "lowest_mixture_of_other_formulas": [{"formula": "SrPt", "space_group": "P6_3/mmc", "share_of_atoms": 0.5, "formation_energy_eV_per_atom": -0.902, "structure_is_by_analogy": true}, {"formula": "YPt", "space_group": "Pnma", "share_of_atoms": 0.5, "formation_energy_eV_per_atom": -1.351, "structure_is_from": "the Materials Project"}], "energy_above_that_mixture_meV_per_atom": 7}, "structure": {"cell": {"a": 4.435, "b": 7.578, "c": 5.766}, "sites": [["Sr", "2a", 0, 0.0683, 0], ["Y", "2a", 0, 0.5678, 0.2268], ["Pt", "2a", 0, 0.2437, 0.5088], ["Pt", "2a", 0, 0.679, 0.7138]], "relaxed_in": "r²SCAN", "before_relaxation": {"source": "a guess, made by putting other elements into another crystal's structure, and relaxing or resizing it with learned potentials", "space_group": "Pmn2_1", "cell": {"a": 4.465, "b": 7.579, "c": 5.718}, "sites": [["Sr", "2a", 0, 0.0652, 0], ["Y", "2a", 0, 0.5643, 0.2189], ["Pt", "2a", 0, 0.2408, 0.5062], ["Pt", "2a", 0, 0.6817, 0.7054]]}}, "notes_on_the_results": {"notes": ["Learned potentials relaxed some other structures of this formula and put them higher, and DFT didn't calculate them. The nearest is in space group Fm-3m, and is estimated to lie about 140 meV per atom higher.", "The relaxed crystal is itself among the listed phases, one built by analogy with a form of LuYPt₂.", "No lower state came from starting with parallel spins."]}, "run_times": {"relaxation_and_ground_state": ["The learned potential PET-MAD, first guess at the structure, which DFT may not use (8 atoms): 12 s on 4 vCPUs (AMD EPYC).", "Our DFT code, r²SCAN single point, 5 runs (8 atoms): from 12 s (168 k-points, light settings) to 29 s (480 k-points) on 4 vCPUs (AMD EPYC), summing to 94 s.", "Our DFT code, r²SCAN relaxation, 2 runs (8 atoms): 10 s (200 k-points, 5 steps) and 19 s (480 k-points, 4 steps) on 16 vCPUs (AMD EPYC).", "Our DFT code, r²SCAN single point with band energies (8 atoms, 224 k-points, bands at 212 k-points): 15 s on 16 vCPUs (AMD EPYC).", "Our DFT code, r²SCAN single point with density of states (8 atoms, 108 k-points, 864-point k-mesh for the density of states): 13 s on 16 vCPUs (AMD EPYC).", "Our DFT code, r²SCAN+SOC single point with density of states (8 atoms, 108 k-points, 864-point k-mesh for the density of states): 33 s on 16 vCPUs (AMD EPYC).", "Together these used 31 vCPU-minutes."]}}